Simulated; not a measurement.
{"formula": "Au2ZnGa8", "space_group": "C2/m", "property": "optical response and colour of a metal", "method": {"name": "r²SCAN", "program": "dft", "known_error": "In our tests on 21 metals, its reflectance near 633 nm missed the measured one by 4 percentage points in the median, but by 19 to 28 in copper, TiN and AuAl₂, and in an earlier test by 38 in VN."}, "notes": ["The spectrum is that of independent particles, without local fields or spin–orbit coupling. The free electrons' damping isn't calculated, but taken as 0.1 eV. The transitions between bands are smeared by 0.1 eV, and their lifetimes, which would smooth peaks and dips, are left out.", "A reflectance is a flat surface's at normal incidence, and the colour is that of its mirror reflection in daylight. They and ε are means over polarisations. The film is free-standing and has that mean ε, and the sunlight is AM1.5G. The sphere is far smaller than the wavelength, and a value for a range is a mean over photon energy.", "The lowest plasmon is taken as the first energy at which ε₁ rises through zero with an ε₂ under 2, or under 5 if that zero is sharp. The strongest peak of energy loss can lie far higher. Over 8 eV ε₁ often grazes zero, so the plasmon can be many eV wide, and another zero could have counted. Its energy hasn't been tested against measurement."], "values": {"unscreened_plasma_energy_of_free_electrons_eV": 5.72, "least_unscreened_plasma_energy_over_polarisations_eV": 5.08, "polarisation_of_plasmon_and_onset": "in the direction in which the crystal conducts best", "lowest_plasmon_eV": 13.24, "interband_onset_eV": null, "reflectance_percent": {"450 nm": 73, "550 nm": 74, "633 nm": 73, "650 nm": 73}, "permittivity_at_633_nm": {"ε1": -20, "ε2": 34}, "interband_ε2": {"0.5 eV": 127, "0.75 eV": 82, "1 eV": 62, "1.25 eV": 54, "1.5 eV": 46, "2 eV": 33, "3 eV": 16, "5 eV": 3.5}, "plasmonic_quality_−ε1/ε2_at_633_nm": 0.57, "colour_CIELAB": {"L*": 89, "a*": -1, "b*": 0, "C*": 1}, "sunlight_absorbed_by_an_opaque_piece_percent": 25, "daylight_through_a_10_nm_film_percent": 12, "width_of_hyperbolic_range_eV": 0.0, "absorption_of_a_small_sphere_in_water_um2_per_um3": {"400 to 700 nm": 8.0, "700 to 1350 nm": 2.6}, "mean_interband_ε2_from_800_to_2500_nm": 69}, "structure": {"cell": {"a": 10.988, "b": 8.3, "c": 4.604, "beta": 100.45}, "sites": [["Au", "4i", 0.1335, 0, 0.5817], ["Zn", "2a", 0, 0, 0], ["Ga", "4i", 0.2496, 0, 0.1406], ["Ga", "4i", 0.3766, 0, 0.6961], ["Ga", "8j", 0.0678, 0.2887, 0.78]], "relaxed_in": "r²SCAN", "starting_structure": "a calculated one from the Alexandria database"}, "ground_state": {"method": "r²SCAN", "program": "dft", "energy_above_hull_meV_per_atom": 122, "magnetic_order": "none"}, "notes_on_the_results": {"notes": ["The free electrons' plasma energy is 5.72 eV (6.3 at 22° from c, 5.7 along b and 5.1 at 12° from a). The plasmon is given for light polarised in the direction in which the crystal conducts best. With the transitions between bands, the lowest plasmon lies at 13.24 eV, where that polarisation's ε₁ rises through zero and ε₂, with the free electrons' part, is 0.56.", "For light polarised in the direction in which the crystal conducts best, the ε₂ of the transitions between bands is already over 1 at 0.3 eV, the lowest energy that is looked at, so no onset is given. A clear window, in which it stays under 1 just above the plasmon, is looked for only where the plasmon lies under 5 eV.", "At 633 nm, by axis, ε is −35 + 33i nearly perpendicular to the ab plane, −13 + 32i along b and −11 + 38i at 3° from a. Depending on the polarisation, the reflectance runs from 68 to 81%, a contrast of 13 points.", "The absorption of a small sphere of it in water has no strong, clear peak between 0.5 and 5 eV, but rises to 98 μm² per μm³ by 5 eV. The sphere's plasmon needs ε₁ near −3.5 and a small ε₂.", "From 1.19 eV to 1.36 eV, ε₁ is negative for one polarisation and positive for another. But to count as hyperbolic it has to be larger in size than ε₂ in both, and no such range is 0.05 eV wide. Within that stretch it comes nearest at 1.28 eV, where ε is −49 + 68i nearly perpendicular to the ab plane and 0.54 + 50i at 4° from a."]}, "run_times": {"this_property": ["r²SCAN single point with independent-particle optics (11 atoms, 320 k-points, 80-point k-mesh for the optics, 139 bands, k·p interpolation between the k-points): 38 s on 16 vCPUs (AMD EPYC)."]}}